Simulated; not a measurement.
{"formula": "Ca11Si4O18S", "space_group": "I4/mmm", "property": "surface energy and band edges", "of": {"face": "(1 1 1)", "termination": "half a plane of O, with 2 O at 0.38 Å and 3 O at 0.59 Å beneath it as cut"}, "method": {"name": "r²SCAN on a slab", "program": "dft"}, "notes": ["The cut leaves half of one plane on each side, and a face that ends in a whole plane can have very different values.", "The cut breaks 14.2 Ca–O (2.21 to 2.65 Å), 2.4 Ca–S (3.14 Å) and 1.2 Si–O (1.64 Å) bonds per nm², for the two new faces together.", "The slab is bare and stoichiometric. A learned potential (PET-OMat) chose its cut and starting positions, from which r²SCAN relaxed it, with its middle held.", "The remaining notes are on the crystal's structure and ground state.", "A measured crystal that otherwise matches it is reported with a distortion to a lower symmetry, which the calculated one lacks.", "The gap in r²SCAN is typically 20 to 30% too narrow, by our tests."], "caution": "Some of these results are doubtful; see the notes after them.", "values": {"surface_energy_J_per_m2": null, "ionisation_energy_eV": null, "electron_affinity_eV": null}, "structure": {"cell": {"a": 10.425, "c": 8.829}, "sites": [["Ca", "2a", 0, 0, 0], ["Ca", "4c", 0, 0.5, 0], ["Ca", "16n", 0, 0.2492, 0.3011], ["Si", "8h", 0.2107, 0.2107, 0], ["O", "4d", 0, 0.5, 0.25], ["O", "16l", 0.1813, 0.3642, 0], ["O", "16m", 0.1446, 0.1446, 0.149], ["S", "2b", 0, 0, 0.5]], "relaxed_in": "r²SCAN", "starting_structure": "a measured one from the Crystallography Open Database", "slab": {"atoms": 204, "thickness_A": 17.0, "surface_cell": {"a": 13.66, "b": 13.66, "gamma": 65.3}}}, "ground_state": {"method": "r²SCAN", "program": "dft", "energy_above_hull_meV_per_atom": 21, "magnetic_order": "none"}, "notes_on_the_results": {"notes": ["More than 3.5 Å below the face, neighbouring atoms move 0.7 Å against each other as the slab relaxes, so it may no longer be a piece of this crystal. So its figures are unreliable, and none is given as a value.", "The remaining notes are on the crystal's structure and ground state.", "The crystal's relaxation began in space group I-4m2 with 34 atoms in the primitive cell, and ended within 0.03 Å of the higher symmetry of space group I4/mmm."], "on_the_method": {"known_error": "None applies, since it gives no value."}}, "run_times": {"this_property": ["The learned potential PET-OMat, first guess at the structure, which DFT may not use (34 atoms): 11 s on 4 vCPUs (Intel Xeon).", "The learned potential PET-OMat, screening and relaxations of candidate slabs, 5 runs: from 11 s (at most 128 atoms) to 19 min (at most 200 atoms, 6 faces) on 16 vCPUs (AMD EPYC), summing to 41 min.", "r²SCAN single point, 12 runs: from 14 s (68 atoms, 4 k-points, cell with vacuum) to 2.3 min (204 atoms, 4 k-points, cell with vacuum) on 16 vCPUs (AMD EPYC), summing to 11 min.", "r²SCAN single point, 2 runs (34 atoms, 36 k-points): 21 to 22 s each on 4 vCPUs (AMD EPYC).", "r²SCAN relaxation in a fixed cell, 8 runs (4 k-points, cell with vacuum): from 29 s (68 atoms, 6 steps) to 3.5 min (204 atoms, 8 steps) on 16 vCPUs, summing to 15 min.", "r²SCAN single point with band energies, 4 runs (cell with vacuum): from 2.1 min (102 atoms, 9 k-points, bands at 13 k-points) to 6.5 min (204 atoms, 4 k-points, bands at 14 k-points) on 16 vCPUs (AMD EPYC), summing to 16 min.", "r²SCAN single point with band energies (34 atoms, 3×3×3 k-mesh, bands at 1 k-point): 12 s on 4 vCPUs (AMD EPYC).", "HSE06 single point with band energies (34 atoms, 3×3×3 k-mesh, bands at 1 k-point): 42 s on 16 vCPUs (AMD EPYC).", "HSE06 single point (68 atoms, 4 k-points, cell with vacuum): 81 s on 16 vCPUs (AMD EPYC).", "Together these used 23 vCPU-hours.", "These runs were for 4 cuts of its faces together."]}}